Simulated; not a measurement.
{"formula": "Ni5P6TeO24", "space_group": "R3", "property": "relaxed structure and formation energy", "method": {"name": "r²SCAN+U (U = 2.4 eV on Ni)", "program": "dft", "known_error": "On oxides and halides with a U in our tests, it missed measured formation enthalpies by 0.03 eV per atom and volumes by 1% on average. Its competing phases and elements may have used any of our builds. Put on one zero, their energies agreed within 0.13 meV per atom in nine of ten, but about one magnetic run in fifty ended in another state."}, "notes": ["The values with spin–orbit coupling rest on a further run, with no atom moved and the spins started along c. All the others leave it out.", "The hull is built from a list of measured and predicted phases of these elements, in the same method. Most of those were relaxed by a learned potential and then loosely by DFT, which in a few left the potential's cell as it was.", "The energies of the metals with a U, and of O₂, F₂ and Cl₂, each have a shift that is fitted to measured formation enthalpies.", "A label such as Ni1 counts that element's sites, in the structure's order.", "Its gap is called direct or indirect in the zone of the magnetic cell, which is twice as large as the crystal's primitive cell and folds its bands.", "In our tests on oxides of divalent Mn or Ni, the gap in r²SCAN with a U was mostly too narrow, by up to 1.8 eV.", "r²SCAN+U can choose the wrong magnetic order, or give one to a crystal that really has none."], "caution": "Some of these results are doubtful; see the notes after them.", "structure": {"cell": {"a": 8.508, "c": 20.434}, "sites": [["Ni", "3a", 0, 0, 0], ["Ni", "3a", 0, 0, 0.1351], ["Ni", "3a", 0, 0, 0.3556], ["Ni", "3a", 0, 0, 0.496], ["Ni", "3a", 0, 0, 0.6374], ["P", "9b", 0.008, 0.7122, 0.2437], ["P", "9b", 0.0395, 0.3688, 0.4093], ["Te", "3a", 0, 0, 0.8526], ["O", "9b", 0.0086, 0.8006, 0.1804], ["O", "9b", -0.0076, 0.7973, 0.3051], ["O", "9b", -0.0024, 0.8273, 0.5711], ["O", "9b", 0.0166, 0.8404, 0.917], ["O", "9b", 0.1336, 0.4763, 0.4758], ["O", "9b", 0.1537, 0.4929, 0.0915], ["O", "9b", 0.169, 0.4569, 0.3537], ["O", "9b", 0.1756, 0.47, 0.7329]], "relaxed_in": "r²SCAN+U (U = 2.4 eV on Ni)", "before_relaxation": {"source": "a calculated one from the Alexandria database", "space_group": "R3", "cell": {"a": 8.611, "c": 20.745}, "sites": [["Ni", "3a", 0, 0, 0], ["Ni", "3a", 0, 0, 0.1349], ["Ni", "3a", 0, 0, 0.3529], ["Ni", "3a", 0, 0, 0.4951], ["Ni", "3a", 0, 0, 0.6361], ["P", "9b", 0.0086, 0.7102, 0.2416], ["P", "9b", 0.0384, 0.3663, 0.4092], ["Te", "3a", 0, 0, 0.8522], ["O", "9b", 0.0013, 0.7984, 0.1802], ["O", "9b", 0.0063, 0.8015, 0.3035], ["O", "9b", 0.006, 0.8292, 0.5683], ["O", "9b", 0.0265, 0.8457, 0.9177], ["O", "9b", 0.1355, 0.467, 0.476], ["O", "9b", 0.1581, 0.4907, 0.0899], ["O", "9b", 0.1665, 0.4546, 0.3539], ["O", "9b", 0.1759, 0.4682, 0.7329]]}}, "values": {"formation_energy_eV_per_atom": -1.843, "energy_above_hull_meV_per_atom": 111, "band_gap_eV": 0.15, "gap_is_direct": true, "least_direct_gap_eV": 0.15, "density_g_per_cm3": 3.85, "volume_Å3_per_atom": 11.86, "magnetic_order": "antiferromagnetic", "kind_of_order_is_decided_in_this_method": true, "net_moment_μB_per_formula_unit": 0.0, "formation_energy_with_spin_orbit_eV_per_atom": -1.841, "band_gap_with_spin_orbit_eV": 0.14, "dimensions_of_bonding": 3, "is_polar": true, "nearest_neighbours_Å": {"P–O": 1.49, "Te–O": 1.88, "Ni–O": 1.92}, "neighbours": {"Ni1": "6 O (3 at 2.05 and 3 at 2.22 Å)", "Ni2 and Ni3": "6 O at 1.97 to 2.08 Å [NiO₆ octahedron, angles 78 to 100°]", "Ni4": "6 O (3 at 2.09 and 3 at 2.12 Å)", "Ni5": "6 O (3 at 1.92 and 3 at 1.99 Å) [NiO₆ octahedron, angles 79 to 100°]", "P1 and P2": "4 O at 1.49 to 1.65 Å", "Te": "6 O (3 at 1.88 and 3 at 1.95 Å) [TeO₆ octahedron, angles 79 to 100°]", "O1, O2 and O7": "1 P at 1.49 to 1.50 Å and 1 Ni at 1.92 to 1.98 Å (P–O–Ni 148 to 153°)", "O3, O6 and O8": "1 P at 1.52 to 1.54 Å and 2 Ni at 1.99 to 2.12 Å", "O4": "1 P at 1.65 Å, 1 Te at 1.95 Å (P–O–Te 133°) and 1 Ni at 2.22 Å", "O5": "1 P at 1.61 Å and 1 Te at 1.88 Å (P–O–Te 150°)"}, "shortest_distances_of_other_pairs_Å": {"Ni–Ni": 2.76}, "lowest_mixture_of_other_formulas": [{"formula": "NiP2O6", "space_group": "C2/c", "share_of_atoms": 0.5, "formation_energy_eV_per_atom": -2.218, "structure_is_from": "our own calculations"}, {"formula": "Ni2P2O7", "space_group": "P2_1/c", "share_of_atoms": 0.306, "formation_energy_eV_per_atom": -2.1, "structure_is_from": "the Materials Project"}, {"formula": "NiTeO4", "space_group": "P2_1/c", "share_of_atoms": 0.167, "formation_energy_eV_per_atom": -1.219, "structure_is_from": "the Materials Project"}, {"formula": "O2", "share_of_atoms": 0.028}], "energy_above_that_mixture_meV_per_atom": 111}, "notes_on_the_results": {"notes": ["DFT reaches this structure both by itself and after a learned potential has taken the relaxation's first steps. No distortion of lower symmetry was looked for, except any that an order of spins or orbitals brings, so the crystal may be unstable against one.", "Through its 6 O, Ni1 shares faces with 1 Ni and 1 Te, and corners with 6 P. Through their 6 O, Ni2, Ni3 and Ni5 each share a face with 1 Ni, and corners with 6 P. Through its 6 O, Ni4 shares faces with 2 Ni, and corners with 6 P. Through its 4 O, each P shares corners with 5 Ni and 1 Te. Through its 6 O, Te shares a face with 1 Ni, and corners with 6 P.", "The formation energy is relative to Ni's fitted energy, black P (measured enthalpies usually start from red P or else from white P, which lies higher), trigonal Te and O₂'s fitted energy.", "No other structure of this formula was found to lie lower.", "Occupations of the d shells' natural orbitals, out of 1 for each spin, with U = 2.4 eV on Ni: Ni1, majority 1.00 × 5 and minority 1.00 × 2, 0.99, 0.10 × 2; Ni2, majority 1.00 × 3, 0.96 × 2 and minority 1.00, 0.99 × 2, 0.13 × 2; Ni3, majority 1.00 × 3, 0.99 × 2 and minority 0.99, 0.96 × 2, 0.13 × 2; Ni4, majority 1.00 × 3, 0.99 × 2 and minority 1.00 × 2, 0.99, 0.11 × 2. Other sites are left out.", "The electrons with a U may settle in several states, and this is the lowest that a search found in this cell.", "Spin–orbit coupling changes the gap by at most a third, and on average narrows the direct gaps by under a third of the least one, so the bands are taken not to be inverted by it. Its band edges weren't searched for again with spin–orbit coupling, so its gap with that may be too wide."]}, "run_times": {"relaxation_and_ground_state": ["The learned potential PET-OMat, first guess at the structure, which DFT may not use (36 atoms): 13 s on 4 vCPUs (Intel Xeon).", "r²SCAN+U single point, 57 runs: from 15 s (36 atoms, 4×4×4 k-mesh, light settings) to 5.7 min (72 atoms, 108 k-points, spin-polarised) on 16 vCPUs (AMD EPYC), summing to 47 min.", "r²SCAN+U search for the lowest filling of the orbitals, 3 runs (spin-polarised, light settings): from 80 s (72 atoms, 4 k-points) to 4.1 min (36 atoms, 9 k-points) on 4 vCPUs (AMD EPYC), summing to 9.0 min.", "r²SCAN+U relaxation, 8 runs (spin-polarised): from 45 s (36 atoms, 50 k-points, 7 steps) to 3.4 min (72 atoms, 24 k-points, 8 steps) on 16 vCPUs (AMD EPYC), summing to 12 min.", "r²SCAN+U single point with band energies, 4 runs (72 atoms, spin-polarised): from 46 s (25 k-points, bands at 9 k-points) to 3.5 min (108 k-points, bands at 51 k-points) on 16 vCPUs (AMD EPYC), summing to 9.8 min.", "r²SCAN+U+SOC single point with band energies (72 atoms, 25 k-points, bands at 9 k-points): 2.2 min on 16 vCPUs (AMD EPYC).", "Together these used 20 vCPU-hours."]}}